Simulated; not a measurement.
{"formula": "ScNbO4", "space_group": "Cmmm", "property": "refractive index and optical absorption", "method": {"name": "r²SCAN by independent particles, moved to HSE06's gap, without excitons, local fields, phonons or spin–orbit coupling", "program": "dft", "known_error": "In our tests on 54 crystals with direct gaps over 1.2 eV, it missed the refractive index measured below the gap by 3% on average, while Abbe numbers were about a quarter too high, and absorption near the edge was often only half the measured."}, "notes": ["The onsets share the error of HSE06's gap. In our tests on 25 oxides of early transition metals to which it gave 2 to 4 eV, HSE06 missed the measured gap, mostly an edge of absorption, by 0.4 eV on average, and was usually too wide.", "The remaining notes are on the crystal's structure and ground state.", "The gap in r²SCAN is typically 20 to 30% too narrow, by our tests."], "structure": {"cell": {"a": 6.654, "b": 6.849, "c": 3.125}, "sites": [["Sc", "2a", 0, 0, 0], ["Nb", "2c", 0.5, 0, 0.5], ["O", "4h", 0.2066, 0, 0.5], ["O", "4i", 0, 0.3132, 0]], "relaxed_in": "r²SCAN", "starting_structure": "a calculated one from the Alexandria database"}, "values": {"refractive_index_at_long_wavelengths": 2.21, "electronic_permittivity": 4.87, "refractive_index_at_589_nm": 2.28, "refractive_index_at_589_nm_by_polarisation": {"along a": 2.39, "along b": 2.08, "along c": 2.35}, "birefringence_at_long_wavelengths": 0.269, "birefringence_at_589_nm": 0.305, "abbe_number": 24, "onset_of_direct_absorption_at_1_per_μm_eV": 4.44, "onset_above_band_gap_eV": 0.81, "onset_of_direct_absorption_at_10_per_μm_eV": 4.9, "direct_absorption_at_589_nm_per_μm": 0, "efficiency_of_an_ideal_solar_cell_0.5_μm_thick_by_direct_absorption_percent": 0.0}, "ground_state": {"method": "r²SCAN", "program": "dft", "energy_above_hull_meV_per_atom": 58, "magnetic_order": "none"}, "notes_on_the_results": {"notes": ["Every transition is moved up by 1.05 eV, which makes the least direct gap 3.73 eV, as in HSE06. The band gap in HSE06 is 3.63 eV, and without phonons nothing is absorbed between the two.", "The transition across r²SCAN's least direct gap, at Γ, is forbidden or nearly so: its Kane energy 2|p|²/m is under 0.01 eV. The first transition at that point whose mean Kane energy is 1 eV or more lies 1.18 eV higher.", "Direct absorption that is under 1 per μm, but can still matter in a thick piece, begins at the least direct gap of 3.73 eV.", "Some polarisation reaches 1 per μm at 4.30 eV, and at 4.50 eV all of them do, a spread of 0.20 eV. By axis, it is first reached at 4.46 eV along a, 4.30 eV along b and 4.50 eV along c.", "Up to 11 eV, the mean ε₂, smoothed by 0.1 eV, has peaks of 9.9 at 5.8 eV, 4.0 at 9.1 eV and 7.2 at 10.5 eV.", "The remaining notes are on the crystal's structure and ground state.", "The crystal lies 58 meV per atom above another structure of this formula, one from the Materials Project in space group P2/c."]}, "run_times": {"this_property": ["HSE06 single point (6 atoms, 128 k-points): 7 s on 16 vCPUs (AMD EPYC).", "r²SCAN single point with independent-particle optics (6 atoms, 216 k-points, 51 bands, k·p interpolation between the k-points): 35 s on 4 vCPUs (AMD EPYC).", "r²SCAN single point with independent-particle optics (6 atoms, 216 k-points, 1 k-point for the optics, 20 empty bands): 11 s on 4 vCPUs (AMD EPYC).", "Together these used 4.9 vCPU-minutes."]}}